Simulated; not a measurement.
{"formula": "Cu3VTe4", "space_group": "P-43m", "property": "point defect", "of": {"defect": "Cu vacancy"}, "method": {"name": "r²SCAN+rVV10 supercell at one k-point, searched from several starting structures in PBEsol, corrected for its size, and set against HSE06's band edges", "program": "VASP 6.6.1, with our DFT code for the band edges and the permittivity, and pydefect 0.10.1 for the correction", "known_error": "This sort of defect wasn't checked systematically, but donors' levels deeper than 0.1 eV were 0.4 eV from measured ones on average, and anion vacancies' 0.6 eV; formation energies were 0.5 eV off for Schottky and Frenkel pairs, nearly all in halides, and a like calculation of neutral oxygen vacancies was 0.8 eV off."}, "notes": ["Charges from +1 to −1 were calculated, in a supercell of 48 atoms whose images lie 10.1 Å apart. There, at one mean-value k-point, away from Γ, VASP relaxed five defect structures with PBEsol, and then, with r²SCAN+rVV10, the best at each charge that the defect held. A relaxation stops, often at its first step in the second functional, once it is predicted to gain under 4 meV more in the first or 8 meV in the second, and that gain is counted. One that runs out of steps may have up to 50 meV left. The size correction (after Kumagai and Oba) uses a static permittivity of 11.4.", "The remaining notes are on the crystal's structure and ground state.", "r²SCAN+rVV10 puts Cu's and Ag's filled d levels too high, so such a compound's gap is typically 0.6 to 1.1 eV too narrow, and can close."], "caution": "Some of these results are doubtful; see the notes after them.", "values": {"host_band_gap_eV": 1.1, "stable_charges": [0, -1], "transition_levels": [{"charges": "0/-1", "above_valence_band_eV": 0.08, "below_conduction_band_eV": 1.02, "kind": "probably a shallow acceptor"}], "formation_energy_with_fermi_level_at_valence_band_top_eV": {"0": 0.97, "-1": 1.06}, "formation_energy_with_fermi_level_in_mid_gap_eV": 0.51, "growth_for_these_energies": {"favours_the_defect": "most", "chemical_potentials_from_elements_at_0_K_eV": {"Cu": -0.19}, "in_equilibrium_with": ["elemental Te", "solid VTe₂ (structure by analogy)"]}, "opposite_growth": {"chemical_potentials_from_elements_at_0_K_eV": {"Cu": 0.0}, "in_equilibrium_with": ["elemental Cu"], "adds_to_formation_energy_eV": 0.19}, "unpaired_electrons": {"0": 1, "-1": 0}}, "structure": {"cell": {"a": 5.846}, "sites": [["Cu", "3c", 0, 0.5, 0.5], ["V", "1b", 0.5, 0.5, 0.5], ["Te", "4e", 0.2467, 0.2467, 0.2467]], "relaxed_in": "r²SCAN+rVV10", "starting_structure": "a calculated one from the Materials Project"}, "ground_state": {"method": "r²SCAN+rVV10", "program": "our DFT code", "energy_above_hull_meV_per_atom": 0, "magnetic_order": "none"}, "notes_on_the_results": {"notes": ["Aligned by the mean electrostatic potential, HSE06's valence-band top lies 0.32 eV below r²SCAN+rVV10's, and its conduction-band bottom 0.05 eV above r²SCAN+rVV10's, whose gap is 0.72 eV with the supercell's settings. These values leave out spin–orbit coupling, which narrows the ground state's gap by 0.09 eV. Unless it is said below, a deep level stays put while those edges move, so its depth changes by that edge's shift.", "At a charge of 0 the hole has a wide orbital made of the band's own states, so that hole's energy is counted from the valence-band top, and moves with it from r²SCAN to HSE06.", "At a charge of −1, its 4 nearest Te (at first 2.54 Å away) move about 0.1 Å inwards, and its 2 nearest V (at first 2.92 Å away) move about 0.05 Å outwards. At a charge of 0, with one unpaired electron, its 4 nearest Te (at first 2.54 Å away) move about 0.15 Å inwards, and its 2 nearest V (at first 2.92 Å away) move about 0.05 Å outwards.", "With the Fermi level at the valence-band top, the formation energy is 1.09 eV at a charge of +1. By these runs that charge is never stable, and in a larger cell the defect may not keep it.", "With the Fermi level less than 0.04 eV below the conduction-band bottom its energy is below zero, so it would form until it had pushed the Fermi level back.", "The level (0/−1) is probably shallow, since nearly all of its depth is the correction for the cell's size."]}, "run_times": {"this_property": ["Our DFT code, r²SCAN single point, 2 runs (8 atoms): 5 s (54 k-points) and 9 s (256 k-points) on 4 vCPUs (Intel Xeon).", "Our DFT code, r²SCAN single point with band energies (8 atoms, 108 k-points, bands at 51 k-points): 8 s on 16 vCPUs (Intel Xeon).", "Our DFT code, r²SCAN single point with band energies, 2 runs (8 atoms): 7 s (108 k-points, bands at 44 k-points) and 7 s (5×5×5 k-mesh, bands at 4 k-points) on 4 vCPUs.", "Our DFT code, HSE06 single point with band energies (8 atoms, 5×5×5 k-mesh, bands at 4 k-points): 96 s on 16 vCPUs (AMD EPYC).", "Our DFT code, HSE06 single point (8 atoms, 5×5×5 k-mesh): 23 s on 16 vCPUs (AMD EPYC).", "Our DFT code, r²SCAN DFPT Γ-point phonons, permittivity and Born charges with their ground state (8 atoms, 108 k-points, further k-points of its own for the field's response): 1.8 min on 4 vCPUs (Intel Xeon 6975P-C).", "pydefect, finite-size charge corrections, 5 runs: 2 to 3 s each on 4 vCPUs (AMD EPYC), summing to 11 s.", "Its runs, timed or not, include those on the perfect crystal, and any on an element, but not those behind its hull of competing phases."]}}